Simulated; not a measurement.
{"fragment": "SiHI3", "formula": "SiHI3", "face": "NbSi₂(10-12)", "about": "Part of a network of reactions for the thermal atomic layer deposition of NbSi2 on itself. The slab was cut from the crystal at rev-vdW-DF2's lattice (a = 4.810, c = 6.607 Å), and is 7.6 Å thick, with its lowest 52% of atoms held and Si outermost. In rev-vdW-DF2 it had the lowest surface energy, by only 1 to 3%, of 24 endings of 6 low-index faces that aren't polar, each in its smallest cell, at chemical potentials midway between those of the film's equilibria with its two neighbouring solids. In rev-vdW-DF2's tests of this slab with Cl, CO and an adatom, a finer k-mesh than the energies' moved an energy of adsorption by up to 0.006 eV (0.5%), a wider cell (where the site was the same) by 0.01 eV (1.0%), and more held layers by 0.03 eV (2.5%), where the percentages are of those energies' mean size.", "method": "Plane-wave PAW DFT. rev-vdW-DF2 made the structures and vibrations, from starts that learned potentials proposed, and r²SCAN+rVV10, optB88-vdW and RPBE are single points on those structures. optB88-vdW is close kin to rev-vdW-DF2, so their agreement shows little, and RPBE has no dispersion, so it binds large fragments too weakly. A star marks what is adsorbed. Each fragment is alone in its cell on a clean face, where a film that grows is crowded and rough. Energies are electronic, with no zero-point energy unless they say so. The slab is Nb27Si60, with its lowest 45 atoms held, in a cell of 1.53 nm² by 25 Å, with a dipole correction. Its k-mesh is 2×2 shifted for structures and 3×3 shifted for energies, which are extrapolated from a Gaussian smearing of 0.2 eV. Each energy had a search for lower electronic states. rev-vdW-DF2's also tested for a magnet, and the other methods have spin only where it found one. Free molecules and solids were relaxed in rev-vdW-DF2 too, in cells and meshes of their own, and each method has one cutoff for them and the slab. Atoms count as bonded within 1.22 times the sum of their covalent radii plus 0.1 Å, and hollows of different stacking aren't told apart. Wavenumbers are with the slab held still, so by the reduced mass the stretch of a bond to one of its atoms is too low, by up to about half where that atom is much the lighter.", "search": "The learned potential PET-MAD relaxed 112 starts, which were made by bringing the free molecule down onto the face, and as that could put its centre on the slab, 48 more that were docked. It then tried 64 changes to the lowest. Another learned potential relaxed 144 more starts. DFT relaxed 5 of the proposed structures. Its state came from none of those searches' starts, but from a second search or a saddle's descent.", "known_errors": ["Against 9 binding energies of H, O and small molecules on Ru, Rh and Ir, derived from measurements, the mean absolute error was 0.33 eV (29% of the mean size) in rev-vdW-DF2, 0.49 (43%) in r²SCAN+rVV10, 0.33 (29%) in optB88-vdW and 0.29 (25%) in RPBE. In rev-vdW-DF2, all of them were too strong. RPBE's error is mostly that of NH₃ and two alkanes, which it binds too weakly or not at all. In rev-vdW-DF2, 7 differences between them of over 0.2 eV (0.61 on average) were 25% off, and 100% had the right sign. So rev-vdW-DF2 missed our pass mark (0.2 eV and 25%, with differences under 50% off and 85% right in sign). Trends between faces are barely tested. No measured case had a halogen, a precursor or a large ligand, or was on Mo or a compound.", "A random 75 early fragments were searched again, about three times as hard and from another seed. In rev-vdW-DF2 that found a state over 0.1 eV lower (3% of a mean formation energy) in 6 of them, by at most 0.8 eV. The larger ones among them had had about 50 to 65 starts on PET-MAD, where later ones have 112."], "first_starts_that_became_something_else_on_PET-MAD": {"SiI3* + H*": 5, "SiHI2* + I*": 3, "SiI2* + H* + I*": 1}, "adsorption_energy_eV": {"reaction": "SiHI3(g) → SiHI3*", "rev-vdW-DF2": -1.69, "r²SCAN+rVV10": -1.69, "optB88-vdW": -1.58, "RPBE": -0.04, "range": "1.65 eV, 132% of their mean size (0.11 eV without RPBE)", "signs": "agree"}, "formation_energy_eV": {"reaction": "3 HI(g) + SiH4(g) → SiHI3* + 3 H2(g)", "rev-vdW-DF2": -3.7, "r²SCAN+rVV10": -3.79, "optB88-vdW": -3.65, "RPBE": -1.84, "range": "1.95 eV, 60% of their mean size (0.14 eV without RPBE)", "signs": "agree"}, "desorption": {"about": "Whole, by detailed balance with an ideal gas, assuming that every collision sticks with no barrier, on 15 sites a nm². It may react sooner. The adsorbate's atoms vibrate harmonically on a rigid slab, with imaginary modes and those under 50 cm⁻¹ raised to that, which understates the entropy of what is loosely bound.", "°C": [200, 300, 400], "rev-vdW-DF2_zero_point_change_on_adsorbing_eV": -0.02, "free_energy_of_adsorption_at_10_Pa_eV": {"rev-vdW-DF2": [-0.36, -0.09, 0.17], "r²SCAN+rVV10": [-0.36, -0.09, 0.17], "optB88-vdW": [-0.26, 0.01, 0.27]}, "log10_rate_constant_per_s": {"rev-vdW-DF2": [-0.2, 2.7, 4.8], "r²SCAN+rVV10": [-0.2, 2.7, 4.8], "optB88-vdW": [0.9, 3.6, 5.6], "range": [1.1, 0.9, 0.8]}, "unbound_at_this_structure_or_too_weakly_bound_for_a_rate_in": ["RPBE"]}, "in_rev-vdW-DF2": {"bonded": "I to 1 Nb (×2); Si to 1 Si; I to 2 Nb and 1 Si", "bonds_to_the_slab_Å": {"I1–Nb(s)": [3.04], "Si2–Si(s)": [2.36], "I4–Nb(s)": [3.0, 3.05], "I4–Si(s)": [3.02], "I5–Nb(s)": [3.16]}, "own_bonds_Å": {"I1–Si2": 2.61, "Si2–H3": 1.5, "Si2–I4": 3.1, "Si2–I5": 2.55}, "bader_charge_e": -0.7, "bader_charges_e": {"I1": -0.4, "Si2": 1.1, "H3": -0.61, "I4": -0.39, "I5": -0.4}, "work_function_eV": {"clean": 4.98, "with_it": 4.48}, "d_band_centre_of_the_bonded_atoms_when_clean_eV": 0.62, "largest_move_of_a_slab_atom_Å": 0.21, "wavenumbers_cm-1": "22 41 46 55 63 73 78 87 95 219 254 278 550 606 2057", "poses_and_their_eV_above_it_on_the_structures_mesh": [["I to 1 Nb (×2); Si to 1 Si; I to 2 Nb and 1 Si", 0.0], ["I to 1 Nb (×2); Si to 1 Si; I to 1 Nb and 1 Si", 0.11]], "structure_Å": "I1 0.00 0.00 2.33; Si2 0.63 2.53 2.22; H3 1.08 2.82 3.63; I4 2.24 5.10 1.59; I5 -1.71 3.49 1.90; Nb(s) 0.27 -0.04 -0.70; Si(s) 1.24 2.32 -0.05; Nb(s) 2.15 6.47 -1.14; Nb(s) 3.51 3.63 -0.70; Si(s) 4.59 6.01 -0.09; Nb(s) -1.12 2.92 -1.15"}, "doubts": ["Some of these results are doubtful; see the notes after them."], "notes_on_the_results": {"doubts": ["In DFT 3 of its 5 starts didn't stay whole, and the lowest of those became SiI2* + H* + I*, so this minimum may be a high and short-lived one, whose energy is no guide to how strongly the face binds it."]}, "run_times": ["a search for a fragment's poses with the learned potential PET-MAD (92 atoms): 594 s on 16 vCPUs (AMD EPYC).", "relaxations with a learned potential, and not DFT (92 atoms): 15 s on one shared H100.", "rev-vdW-DF2 relaxation of a slab, 6 runs (87 to 92 atoms): 33 to 274 s each on 16 vCPUs (AMD EPYC, Intel Xeon).", "rev-vdW-DF2 single point on a slab, with a search for lower electronic states, 3 runs (87 to 92 atoms): 16 to 227 s each on 16 vCPUs (AMD EPYC).", "r²SCAN+rVV10 single point on a slab, with a search for lower electronic states, 2 runs (87 to 92 atoms): 89 to 343 s each on 16 vCPUs (AMD EPYC, Intel Xeon).", "optB88-vdW single point on a slab, with a search for lower electronic states, 2 runs (87 to 92 atoms): 48 to 77 s each on 16 vCPUs (AMD EPYC, Intel Xeon).", "RPBE single point on a slab, with a search for lower electronic states, 2 runs (87 to 92 atoms): 24 to 92 s each on 16 vCPUs (AMD EPYC, Intel Xeon).", "rev-vdW-DF2 force constants of an adsorbate by finite differences in the DFT code (92 atoms): 367 s on 16 vCPUs (AMD EPYC)."]}